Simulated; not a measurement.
{"formula": "SrCu4Si2", "space_group": "Cmmm", "property": "Bader charges", "method": {"name": "r²SCAN, with Bader's analysis of the density", "program": "our DFT code", "known_error": "In our tests on over 100 crystals, our DFT code's and VASP's mean charges of an element differed by 0.01 e in the median, and by about 0.3 e at most, in perchlorates, where our DFT code's match a calculation with all the electrons."}, "notes": ["A Bader charge is not an oxidation state: in a salt it's usually smaller, and in an alloy it also counts how the atoms share the space.", "Our own script averages the atoms' charges, and gives any maximum of the density on a bond between two like atoms of a non-metal or metalloid to those atoms.", "Electrons between the atoms, as in an electride, count as an atom's unless the density has a maximum there."], "values": {"mean_charges_e": {"Sr": 1.35, "Cu": -0.16, "Si": -0.35}, "mean_basin_volumes_Å3": {"Sr": 17.0, "Cu": 14.0, "Si": 18.4}}, "structure": {"cell": {"a": 4.144, "b": 12.68, "c": 4.176}, "sites": [["Sr", "2a", 0, 0, 0], ["Cu", "4i", 0, 0.3086, 0], ["Cu", "4j", 0, 0.1934, 0.5], ["Si", "4j", 0, 0.3981, 0.5]], "relaxed_in": "r²SCAN", "starting_structure": "a calculated one from the Alexandria database"}, "ground_state": {"method": "r²SCAN", "program": "our DFT code", "energy_above_hull_meV_per_atom": 53, "magnetic_order": "none"}, "run_times": {"this_property": ["Our DFT code, r²SCAN single point with Bader charges (7 atoms, 768 k-points): 27 s on 4 vCPUs (AMD EPYC)."]}}